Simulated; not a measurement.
{"material": "amorphous Hf₆₄Ti₃₆ oxide", "family": "amorphous high-κ oxides", "design": {"base": "Hf", "second": "Ti", "second_percent": 36, "third": null, "third_percent": 0, "fourth": null, "fourth_percent": 0, "nitrogen": 0}, "nominal_atomic_percent": {"Hf": 21.33, "O": 66.67, "Ti": 12.0}, "method": "The learned potential PET-MAD-S 1.6 cooled 6 melts of about 100 atoms (starting temperature 4100 to 4300 K) at 90 to 95 K/ps, with its pressure corrected to DFT's, to 45% of their starting temperature, and then to 300 K in a few ps. r²SCAN+rVV10 then relaxed each glass's atoms and volume at 0 K. Springs kept the hot anions from pairing. So fast a quench leaves more disorder than a real glass has, and the composition may really crystallise or unmix. VASP then calculated the cells in r²SCAN+rVV10 at one k-point, without spin. A learned potential proposes how the ions follow a strain or a field, and directions in which it slides are pinned. That can leave one cell's modulus a fifth too high. The moduli are Voigt's averages, an upper bound. Neighbours are counted within 1.32 times the cation's usual distance to its three nearest anions, and their means are over the cations. The mean bond length averages each kind of bond's median. The formation energy is from the elements' crystals and molecules, with no correction. The electrons' responses are plain r²SCAN's. The spectrum is of independent electrons on a finer mesh, with the empty bands raised by HSE06's shift. Tauc's line is fitted where α is 30,000 to 200,000 per cm, and no gap is given where it ends well below the cells' lowest transitions. The index is at 633 nm, from ε∞ in a finite field, with that spectrum's dispersion.", "check_against_measurements": {"summary": "Against measurements on dense films and bulk glasses of oxides and oxynitrides, this method's mean error, and its root-mean-square error in a change, were: density 1% low and 5% (45 cases); Young's modulus 18% low and 21% (29 cases); index 1% high and 3% (34 cases); dielectric constant κ 3% low and 37% (76 cases); Tauc gap 13% low and 23% (31 cases, and 1 with no value). Over amorphous materials of all sorts, they were 1% high and 2% for 50 bond lengths, and 1% high and 13% for 53 coordination numbers. No formation energy or thermal conductivity was compared.", "properties": {"density": {"bar": "met", "least_change_taken_as_resolved": "12%"}, "Young's modulus": {"bar": "missed, with an error in a change of 21% (23% among films), against a bar of 11% and 64% for predicting no change", "least_change_taken_as_resolved": "26%"}, "refractive index": {"bar": "missed, with an error in a change of 4.1% among films, against a bar of 3.5% and 19% for predicting no change", "least_change_taken_as_resolved": "7%"}, "dielectric constant κ": {"bar": "missed, with an error in a change of 37% (45% among films), against a bar of 15% and 90% for predicting no change", "least_change_taken_as_resolved": "57%"}, "Tauc gap": {"bar": "missed, with an error in a change of 23%, against a bar of 9% and 39% for predicting no change", "least_change_taken_as_resolved": "26%"}, "mean bond length": {"bar": "missed, with an error in a change of 2.7% among films, against a bar of 2% and 22% for predicting no change", "least_change_taken_as_resolved": "4%"}, "mean coordination number": {"bar": "missed, with an error in a change of 13% (15% among films), against a bar of 10% and 69% for predicting no change", "least_change_taken_as_resolved": "17%"}}}, "density_g_per_cm3": {"mean": 7.602, "standard_error": 0.099, "cells": 6}, "youngs_modulus_gpa": {"mean": 154.776, "standard_error": 6.867, "cells": 6}, "refractive_index": {"mean": 2.197, "standard_error": 0.022, "cells": 4}, "static_dielectric_constant": {"mean": 21.862, "standard_error": 1.722, "cells": 4}, "tauc_gap_ev": {"mean": 4.305, "standard_error": 0.05, "cells": 4}, "mean_coordination": {"mean": 6.275, "standard_error": 0.061, "cells": 6}, "mean_bond_length_angstrom": {"mean": 2.062, "standard_error": 0.005, "cells": 6}, "formation_energy_ev_per_atom": {"mean": -3.578, "standard_error": 0.005, "cells": 6}, "neighbours": {"Hf": {"O": {"number": 6.672, "median_distance_angstrom": 2.121}}, "O": {"Hf": {"number": 2.135, "median_distance_angstrom": 2.121}, "Ti": {"number": 1.002, "median_distance_angstrom": 1.936}}, "Ti": {"O": {"number": 5.569, "median_distance_angstrom": 1.936}}}, "spectrum": {"note": "Near and below the gap it includes the defect states that so fast a quench leaves.", "photon_energy_ev": [3.3, 3.8, 4.3, 4.8, 5.3, 5.8, 6.3, 6.8, 7.3], "epsilon_2": [0.0, 0.0, 0.021, 0.532, 1.914, 3.05, 3.502, 3.846, 4.485]}, "notes_on_the_results": {"remarks": ["HSE06's highest filled and lowest empty levels at Γ, which may be a defect's, lie 4.41, 4.27, 4.01, 4.36 eV apart in the cells. It puts the six levels on each side of the gap 1.22 eV further apart, on average, than r²SCAN does.", "Tauc's line is fitted to the cells' mean r²SCAN spectrum of independent electrons, raised by that much, where α is 30,000 to 200,000 cm⁻¹. α first reaches 10,000 cm⁻¹ at 4.50 eV and 100,000 cm⁻¹ at 5.05 eV.", "The cells' own indices are 2.191, 2.155, 2.257, 2.184, and those cells' mean density is 7.595 g/cm³."]}, "run_times": ["melt and quench on the learned potential PET-MAD-S 1.6 (with VASP's single points, to correct its pressure), 5 runs (99 to 102 atoms): 3,568 to 11,456 s each on 4 vCPUs (AMD EPYC, Intel Xeon).", "r²SCAN+rVV10 relaxation in VASP, 6 runs (99 to 102 atoms): 411 to 2,823 s each on 16 vCPUs (AMD EPYC, Intel Xeon).", "r²SCAN response to a field in VASP, 4 runs (99 to 102 atoms): 1,537 to 2,016 s each on 16 vCPUs (AMD EPYC).", "r²SCAN+rVV10 force constants in VASP, 4 runs (99 to 102 atoms): 817 to 1,241 s each on 16 vCPUs (AMD EPYC).", "r²SCAN+rVV10 elastic constants in VASP, 6 runs (99 to 102 atoms): 1,079 to 3,693 s each on 16 vCPUs (AMD EPYC, Intel Xeon).", "HSE06 levels in VASP, 4 runs (99 to 102 atoms): 197 to 320 s each on 16 vCPUs (AMD EPYC, Intel Xeon).", "r²SCAN optical spectrum in VASP, 4 runs (99 to 102 atoms): 636 to 995 s each on 16 vCPUs (AMD EPYC, Intel Xeon).", "melt and quench on the learned potential PET-MAD-S 1.6 (99 atoms): 4,744 s on 4 vCPUs (Intel Xeon)."]}